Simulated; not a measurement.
{"formula": "AlVMoO6", "space_group": "P4_2nm", "property": "piezoelectric response", "method": {"name": "r²SCAN+U (U = 1 eV on V and 2.7 eV on Mo), from the Berry phases and stresses of strained cells, the Born charges and the vibrations at Γ, at 0 K, with those charges from Berry phases, and with the electronic permittivity in HSE06, in its magnetic order", "program": "dft", "known_error": "In our tests of r²SCAN on three crystals like wurtzite, d₃₃ was 2 to 20% from the measured one, and a soft crystal's coefficients, or those whose electrons' and atoms' parts largely cancel, can be much further off; none of those tests was on a magnet."}, "notes": ["Perturbation theory here doesn't take r²SCAN with spin, so the electronic permittivity, on which k² and g rest in part, is HSE06's. In our tests HSE06's electronic permittivity was 5% below the measured one in MnO, and 7 to 25% below PBEsol+U's in four oxides.", "The coefficients are the independent ones of one domain, in Voigt's notation, with x along a and y in the plane of a and b. e is for a held strain, and d for a free crystal. Both change sign in the inverted crystal.", "The remaining notes are on the crystal's structure and ground state.", "The gap in r²SCAN+U may be too narrow, but a U on Mo or W can also open a gap in a crystal that is really a metal.", "r²SCAN+U can choose the wrong magnetic order, or give one to a crystal that really has none.", "A U can give moments to a compound with one d electron that really has none, as it does the metal SrVO₃, and VO₂, whose ions really pair."], "caution": "Some of these results are doubtful; see the notes after them.", "values": {"largest_longitudinal_e_C_per_m2": 0.79, "largest_longitudinal_d_pC_per_N": 2.0, "largest_shear_d_pC_per_N": 1.5, "size_of_hydrostatic_d_pC_per_N": 1.8, "largest_longitudinal_g_mV_m_per_N": 5.3, "largest_thickness_coupling_k2_percent": 0.4, "largest_shear_thickness_coupling_k2_percent": 0.1, "largest_clamped_film_e31f_C_per_m2": 0.23, "largest_harvesting_figure_GPa": 0.11, "e_C_per_m2": {"e15": 0.05, "e31": 0.29, "e33": 0.79}, "d_pC_per_N": {"d15": 0.3, "d31": -0.1, "d33": 2.0}, "elastic_constants_GPa": {"C11": 356, "C12": 215, "C13": 176, "C33": 417, "C44": 148, "C66": 233}}, "structure": {"cell": {"a": 4.471, "c": 8.946}, "sites": [["Al", "2a", 0, 0, 0], ["V", "2a", 0, 0, 0.3374], ["Mo", "2a", 0, 0, 0.6648], ["O", "4c", 0.1976, 0.1976, 0.1626], ["O", "4c", 0.2016, 0.2016, 0.8382], ["O", "4c", 0.2036, 0.2036, 0.4971]], "relaxed_in": "r²SCAN+U (U = 1 eV on V and 2.7 eV on Mo)", "starting_structure": "a calculated one from the Alexandria database"}, "ground_state": {"method": "r²SCAN+U", "program": "dft", "energy_above_hull_meV_per_atom": 21, "magnetic_order": "antiferromagnetic"}, "notes_on_the_results": {"notes": ["The longitudinal e is largest in size along c, at +0.79 C/m². Of that, +0.03 comes from the electrons with the atoms held, and +0.76 from the atoms' shifts, to which the vibration at 273 cm⁻¹ (59% O, 23% Mo and 18% V, by kinetic energy) gives +0.87.", "A plate's most nearly longitudinal thickness vibration has a coupling k² of up to 0.4%, with the plate's normal along c. Along it, the static permittivity with the cell held is 41.6, and the stiffness against stretching is 417 GPa. A shear thickness vibration's k² is up to 0.1%, with the normal along (x, y, z) = (0.39, 0.39, 0.84). Its motion is along (x, y, z) = (−0.56, −0.56, 0.61), with an e of 0.22 C/m² in size and a stiffness at zero field of 144 GPa. The static permittivity along that normal is 47.5.", "In a film that its substrate holds in the plane, the transverse coefficient e₃₁,f, which is the charge on its faces for a stretch in the plane, is up to 0.23 C/m² in size, with the film's normal along (x, y, z) = (0.57, 0.57, 0.59). With that normal, e₃₁,f is +0.23 C/m² for a stretch along (x, y, z) = (−0.42, −0.42, 0.81), against +0.04 for one across that. Of the +0.23, +0.05 comes from the electrons with the atoms held, and +0.18 from the atoms' shifts, to which the vibration at 273 cm⁻¹ (59% O, 23% Mo and 18% V, by kinetic energy) gives +0.31. The harvesting figure e₃₁,f²/ε is up to 0.11 GPa, with the normal along (x, y, z) = (0.56, 0.56, 0.61), where the film's relative permittivity is 54.0.", "In size, the largest longitudinal d is 2.0 pC/N, along c. The largest voltage coefficient g of a plate with electrodes on its faces, which is d over the free crystal's permittivity, both along its normal, is 5.3 mV m/N, along c. The largest shear coefficient of any cut is 1.5 pC/N in size, with the field along any direction 37° from c, and the shear in a plane that contains the field. The hydrostatic coefficient, which is the polarisation that an equal pressure on all sides gives, is 1.8 pC/N in size. For a field along the polar axis, in whichever sense gives the larger result, the least of the three principal strain coefficients is −0.1 pC/N. That is no further from zero than its error of 0.8 pC/N, so its sign isn't settled.", "For comparison, the crystal was relaxed again and calculated wholly in PBEsol, with a U of 4.38 eV on Mo and 2.4 eV on V. Its volume there is 0.2% smaller. Its gap on the k-mesh is then 1.29 eV. That gives a largest longitudinal e of 0.52 C/m² and d of 1.2 pC/N. That relaxation, and any run in PBEsol with phonons or Berry phases, count in this record's times, but not in its values."]}, "run_times": {"this_property": ["r²SCAN+U finite-difference Γ-point phonons with their ground state (18 atoms, 128 k-points, spin-polarised): 4.8 min on 16 vCPUs (AMD EPYC).", "r²SCAN+U single point with Berry-phase polarisation, 27 runs (18 atoms, spin-polarised): from 14 s to 2.6 min (both of those: 405 k-points) on 16 vCPUs, summing to 18 min.", "HSE06 single point (18 atoms, 75 k-points, spin-polarised): 3.1 min on 16 vCPUs (Intel Xeon).", "HSE06 DFPT permittivity and Born charges with their ground state (18 atoms, 75 k-points, further k-points of its own for the field's response, spin-polarised): 5.5 min on 32 vCPUs (Intel Xeon).", "PBEsol+U single point, 5 runs (18 atoms, spin-polarised): from 11 s (36 k-points, light settings) to 40 s (216 k-points) on 4 vCPUs (AMD EPYC), summing to 95 s.", "PBEsol+U search for the lowest filling of the orbitals, 2 runs (18 atoms, spin-polarised, light settings): 11 s (18 k-points) and 51 s (16 k-points) on 4 vCPUs (AMD EPYC).", "PBEsol+U relaxation (18 atoms, 75 k-points, spin-polarised, 5 steps): 11 s on 16 vCPUs (AMD EPYC).", "PBEsol+U single point with band energies, 3 runs (18 atoms, 216 k-points, spin-polarised): from 21 s (bands at 68 k-points) to 24 s (bands at 67 k-points) on 16 vCPUs (AMD EPYC), summing to 69 s.", "PBEsol+U single point with band energies (18 atoms, 216 k-points, bands at 10 k-points, spin-polarised): 36 s on 4 vCPUs (AMD EPYC).", "PBEsol+U DFPT Γ-point phonons, permittivity and Born charges with their ground state (18 atoms, 128 k-points, further k-points of its own for the field's response, spin-polarised): 95 s on 16 vCPUs (AMD EPYC).", "PBEsol+U single point with Berry-phase polarisation, 3 runs (18 atoms, 256 k-points, spin-polarised): 61 to 64 s each on 4 vCPUs (Intel Xeon), summing to 3.1 min.", "PBEsol+U single point with Berry-phase polarisation, 2 runs (18 atoms, 256 k-points, spin-polarised): 20 to 36 s each on 16 vCPUs.", "Together these used 11 vCPU-hours."]}}